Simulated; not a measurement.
{"formula": "CaSiO3", "space_group": "C2/c", "property": "orbital make-up of the electronic states", "method": {"name": "r²SCAN, with Löwdin's projections of the states", "program": "our DFT code", "known_error": "In our tests on 61 crystals, our DFT code and VASP agreed within 0.05 eV on a centre and 1 point on a share nine times in ten, but another choice of orbitals often changes a share by 10 to 60% of itself, and typically moves a centre by 0.1 eV, or by 0.3 for an early metal's d and 0.7 for a metal's p."}, "notes": ["Our DFT code projects the states on free atoms' orbitals, made orthogonal by Löwdin's method, and our own script averages over energy, so counts and shares are approximate.", "A shell's centre is the mean energy of the middle 80% of its filled states, over all its element's atoms, and its marks are the means around their 10% and 90% points. Its count includes its share of the bonds, so a formally empty shell has one too.", "What a shell has below the lowest energy that is counted, as in the 2s bands of N, O and F, is left out, so its count can be short.", "Energies are from the valence-band top, and states are counted down to −12 eV. A shell may have gaps between its marks, so its centre is a mean and needn't be a level. Weight in a distant band can pull a mark far out, and the centre too.", "The shares of the highest filled and the lowest empty state are means over any states that are degenerate with them. Those within 0.3 eV can differ, since a flatter band nearby can outweigh that state.", "The empty d shell of Ca is projected on for the shares, and not for the counts.", "The d shell of Ca is wide enough to take in part of the neighbours' states, so its weight in the filled states can be too high.", "The remaining notes are on the crystal's structure and ground state.", "A crystal with this formula and space group has been made, but this one began from another, predicted structure, and needn't have the same arrangement of atoms.", "The gap in r²SCAN is typically 20 to 30% too narrow, by our tests."], "caution": "Some of these results are doubtful; see the notes after them.", "structure": {"cell": {"a": 10.131, "b": 9.532, "c": 5.335, "beta": 104.09}, "sites": [["Ca", "4e", 0, 0.0974, 0.25], ["Ca", "4e", 0, 0.6941, 0.25], ["Si", "8f", 0.2118, 0.4098, 0.2503], ["O", "8f", 0.1254, 0.0996, 0.671], ["O", "8f", 0.1319, 0.2686, 0.1594], ["O", "8f", 0.1565, 0.4807, 0.4955]], "relaxed_in": "r²SCAN", "starting_structure": "a calculated one from the Alexandria database"}, "values": {"filled_shells": {"Si 3p": {"electrons_per_atom": 0.9, "centre_eV": -4.09, "lower_mark_eV": -6.9, "upper_mark_eV": -1.6}, "O 2p": {"electrons_per_atom": 5.2, "centre_eV": -2.3, "lower_mark_eV": -5.4, "upper_mark_eV": -0.5}}, "shares_within_0.3_eV_of_the_valence_band_top_percent": {"O 2p": 95, "Ca 3d": 2, "Si 3p": 1, "the rest": 2}, "shares_within_0.3_eV_of_the_conduction_band_bottom_percent": {"Ca 3d": 5, "O 2p": 3, "Si 3p": 2, "the rest": 90}, "shares_of_the_highest_filled_state_percent": {"O 2p": 96, "Si 3p": 1, "Ca 3d": 1, "the rest": 2}, "shares_of_the_lowest_empty_state_percent": {"Ca 3d": 4, "Si 3p": 2, "O 2p": 1, "the rest": 93}}, "ground_state": {"method": "r²SCAN", "program": "our DFT code", "energy_above_hull_meV_per_atom": 41, "magnetic_order": "none"}, "notes_on_the_results": {"notes": ["The rest of the states lies in shells that aren't named, such as most elements' outer s, or in no orbital, as between the atoms. At the conduction-band bottom it is so large that the named shells are a poor description. Most metals' empty p shells aren't projected on, so their neighbours' counts and shares take in part of that weight.", "The remaining notes are on the crystal's structure and ground state.", "The crystal lies 41 meV per atom above another structure of this formula, a measured one (COD 9005777) in space group P-1."]}, "run_times": {"this_property": ["Our DFT code, r²SCAN single point with density of states, 2 runs (20 atoms, 80 k-points, 704-point k-mesh for the density of states): 21 to 37 s each on 16 vCPUs (AMD EPYC).", "Of these, the runs added for the analysis of the shells (methods run: r²SCAN) used 9.9 vCPU-minutes.", "Of these, the runs added for the analysis of the band edges (methods run: r²SCAN) used 5.6 vCPU-minutes.", "A calculation may also rest on runs that weren't added for it."]}}